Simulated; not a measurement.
{"material": "Ir(111) on MoN(0001) (δ-MoN structure)", "family": "metal films on ceramics with which they would react", "design": {"metal": "Ir(111)", "substrate": "MoN(0001)"}, "interface": "Ir(111) on MoN(0001) (δ-MoN structure)", "metal_structure": "fcc", "model": "A clean film on a clean face, at 0 K. It is strained to a common cell with at least six of its atoms to a layer, and never to a smaller one or a multiple of that, even where the two lattices match, so it usually meets the face at many different sites. The work of adhesion is the work to part them, or twice the metal's surface energy if that is less. The contact angle follows from it by the Young–Dupré equation.", "method": "r²SCAN+rVV10 with PAW at 450 eV, in the DFT code. The learned potential PET-MAD searched for the face's reconstruction and the film's placing, and DFT relaxed the lowest that it found, with the ceramic's lower half held and the film's outer layers rigid. There is no dipole correction. Each material's crystal and surface energy, and an insulator's band edges, were calculated once beforehand, and aren't among this design's timed runs.", "check_against_measurements": {"summary": "This method failed its check. On 45 pairs that would react, changes in the work of adhesion were 1.3 J/m² from those of liquid drops, mostly read at second hand, where 0.45 was allowed and predicting none gives 0.94. Under half of the large changes had the right sign. The drops' works were divided by 0.78, for temperature. A real drop lies on the products of its reaction, while this film lies on the unreacted crystal. The angle was not scored, and the height and any barrier are unchecked.", "properties": {}}, "work_of_adhesion_J_per_m2": 3.28, "work_to_part_J_per_m2": 3.28, "work_to_part_before_sides_relax_J_per_m2": 3.94, "work_to_part_by_PET_MAD_J_per_m2": 2.51, "given_back_as_sides_relax_J_per_m2": {"film": 0.45, "ceramic": 0.21}, "contact_angle_degrees": 83, "metal_surface_energy_J_per_m2": 2.91, "ceramic_surface_energy_mean_of_both_faces_J_per_m2": 2.77, "first_layer_above_highest_ceramic_atom_angstrom": 1.49, "first_layer_to_nearest_ceramic_atom": {"Ir–N": {"least_angstrom": 1.91, "mean_angstrom": 2.32, "film_atoms": 13, "film_atoms_near_the_least": 8, "near_means_within_angstrom": 0.35}, "Ir–Mo": {"least_angstrom": 2.78, "mean_angstrom": 2.93, "film_atoms": 13, "film_atoms_near_the_least": 12, "near_means_within_angstrom": 0.35}}, "in_the_top_angstrom_of_a_cell_of_the_bare_face": "2 N", "area_angstrom2": 85.1, "film_principal_strains": [0.0141, 0.0141], "angle_as_laid_between_film_shortest_in_plane_bond_and_face_shortest_repeat_degrees": 16.1, "k_mesh": [3, 3, 1], "crystals": ["MoN is indexed in P63mc, with a = 5.723 Å, c = 5.630 Å, as DFT relaxed it. It started from the Crystallography Open Database's entry 1532798, which PET-MAD relaxed first."], "structure_relaxed_by_PET_MAD": {"cell_angstrom": [[-8.585, 4.957, 0.0], [-0.0, -9.913, 0.0], [0.0, 0.0, 29.969]], "elements": ["N", "N", "N", "N", "N", "N", "N", "N", "N", "Mo", "Mo", "Mo", "Mo", "Mo", "Mo", "Mo", "Mo", "Mo", "Mo", "Mo", "Mo", "N", "N", "N", "N", "N", "N", "N", "N", "N", "N", "N", "N", "Mo", "Mo", "Mo", "Mo", "Mo", "Mo", "Mo", "Mo", "Mo", "Mo", "Mo", "Mo", "N", "N", "N", "N", "N", "N", "N", "N", "N", "N", "N", "N", "Mo", "Mo", "Mo", "Mo", "Mo", "Mo", "Mo", "Mo", "Mo", "Mo", "Mo", "Mo", "N", "N", "N", "N", "N", "N", "N", "N", "N", "N", "N", "N", "Mo", "Mo", "Mo", "Mo", "Mo", "Mo", "Mo", "Mo", "Mo", "Mo", "Mo", "Mo", "N", "N", "N", "Ir", "Ir", "Ir", "Ir", "Ir", "Ir", "Ir", "Ir", "Ir", "Ir", "Ir", "Ir", "Ir", "Ir", "Ir", "Ir", "Ir", "Ir", "Ir", "Ir", "Ir", "Ir", "Ir", "Ir", "Ir", "Ir", "Ir", "Ir", "Ir", "Ir", "Ir", "Ir", "Ir", "Ir", "Ir", "Ir", "Ir", "Ir", "Ir", "Ir", "Ir", "Ir", "Ir", "Ir", "Ir", "Ir", "Ir", "Ir", "Ir", "Ir", "Ir", "Ir"], "positions_angstrom": [[-5.732, -1.66, 5.509], [-0.009, -1.66, 5.509], [-2.871, -6.616, 5.509], [-1.429, -4.122, 5.507], [-4.291, 0.835, 5.507], [-7.153, -4.122, 5.507], [-1.439, -9.08, 5.5], [-4.301, -4.124, 5.5], [-7.163, 0.833, 5.5], [-2.863, -4.957, 6.669], [-5.725, -0.0, 6.669], [-0.001, -0.0, 6.669], [-7.198, 2.454, 6.607], [-1.475, -7.459, 6.607], [-4.337, -2.502, 6.607], [-1.388, -2.505, 6.612], [-4.25, 2.451, 6.612], [-7.111, -2.505, 6.612], [-0.003, -4.912, 6.61], [-2.865, 0.045, 6.61], [-5.726, -4.912, 6.61], [-2.858, -1.658, 7.914], [-5.72, 3.298, 7.914], [-8.582, -1.658, 7.914], [-1.422, -4.136, 8.093], [-4.283, 0.82, 8.093], [-7.145, -4.136, 8.093], [-7.176, 0.84, 8.061], [-1.452, -9.073, 8.061], [-4.314, -4.116, 8.061], [-8.584, 3.303, 8.106], [-2.861, -6.61, 8.106], [-5.722, -1.653, 8.106], [-2.931, -4.899, 9.484], [-5.793, 0.058, 9.484], [-0.07, -9.855, 9.484], [-1.541, -2.44, 9.449], [-4.403, 2.517, 9.449], [-7.264, -2.44, 9.449], [-2.814, -0.127, 9.457], [-5.675, -5.083, 9.457], [-8.537, -0.127, 9.457], [-4.172, -2.451, 9.453], [-7.034, 2.506, 9.453], [-1.311, -7.408, 9.453], [-0.0, -3.304, 10.747], [-2.862, 1.652, 10.747], [-5.723, -3.304, 10.747], [-4.293, -0.826, 10.925], [-7.155, 4.131, 10.925], [-1.432, -5.782, 10.925], [-2.862, -3.305, 10.925], [-5.723, 1.651, 10.925], [-0.0, -8.262, 10.925], [-1.43, -0.826, 10.925], [-4.292, -5.782, 10.925], [-7.154, -0.826, 10.925], [-2.81, -5.025, 12.321], [-5.688, -0.07, 12.301], [-8.538, -5.032, 12.31], [-7.259, 2.445, 12.276], [-1.534, -7.444, 12.27], [-4.4, -2.49, 12.297], [-1.331, -2.502, 12.305], [-4.202, 2.464, 12.31], [-7.056, -2.487, 12.304], [-0.048, -4.834, 12.292], [-2.921, 0.128, 12.26], [-5.78, -4.826, 12.276], [-2.861, -1.668, 13.682], [-5.759, -6.629, 13.672], [0.004, -6.593, 13.677], [-1.422, -4.128, 13.767], [-4.325, 0.842, 13.75], [-7.182, -4.104, 13.735], [-7.161, 0.804, 13.71], [-1.432, -9.087, 13.639], [-4.287, -4.134, 13.669], [-0.082, -1.595, 16.09], [-2.916, -6.656, 16.202], [-5.722, -1.712, 16.092], [-2.874, -4.981, 15.048], [-5.723, 0.0, 15.07], [-0.037, -9.851, 15.043], [-1.494, -2.497, 15.1], [-4.405, -7.461, 15.121], [-7.222, -2.486, 15.124], [-2.9, -0.012, 15.056], [-5.806, -5.016, 15.079], [-8.584, -0.042, 15.162], [-4.228, -2.519, 15.09], [-7.184, 2.486, 15.049], [-1.479, -7.401, 14.986], [-7.154, 0.858, 16.311], [-1.521, -9.022, 16.142], [-4.374, -4.265, 16.151], [-5.81, -9.363, 17.855], [-8.527, -8.803, 17.843], [-7.886, -11.448, 17.846], [-7.131, -14.033, 17.506], [-6.245, -6.658, 17.599], [-11.053, -7.877, 17.816], [-10.448, -10.615, 17.69], [-9.744, -13.378, 17.962], [-8.998, -6.091, 17.965], [-5.218, -12.032, 17.944], [-13.086, -9.688, 18.013], [-12.385, -2.599, 17.892], [-11.808, -5.275, 17.858], [-5.37, -7.906, 20.052], [-7.991, -7.18, 20.09], [-7.376, -9.845, 20.082], [-6.716, -12.517, 20.062], [-6.058, -15.172, 20.057], [-10.651, -6.418, 20.06], [-10.006, -9.105, 20.023], [-9.341, -11.765, 20.085], [-8.645, -4.524, 20.085], [-13.317, -5.624, 20.09], [-12.645, -8.283, 20.115], [-11.987, -10.955, 20.088], [-11.322, -3.739, 20.086], [-4.936, -6.405, 22.256], [-7.577, -5.642, 22.256], [-6.917, -8.311, 22.256], [-6.256, -10.98, 22.256], [-5.596, -13.649, 22.256], [-10.219, -4.88, 22.256], [-9.558, -7.548, 22.256], [-8.898, -10.217, 22.256], [-8.238, -12.886, 22.256], [-12.86, -4.117, 22.256], [-12.2, -6.786, 22.256], [-11.54, -9.455, 22.256], [-10.879, -12.124, 22.256], [-5.816, -9.455, 24.469], [-8.458, -8.692, 24.469], [-7.797, -11.361, 24.469], [-7.137, -14.03, 24.469], [-6.476, -6.786, 24.469], [-11.099, -7.93, 24.469], [-10.439, -10.599, 24.469], [-9.778, -13.268, 24.469], [-9.118, -6.023, 24.469], [-5.156, -12.124, 24.469], [-13.08, -9.836, 24.469], [-12.42, -2.592, 24.469], [-11.76, -5.261, 24.469]]}, "structure_relaxed_by_DFT": {"cell_angstrom": [[-8.585, 4.957, 0.0], [-0.0, -9.913, 0.0], [0.0, 0.0, 29.969]], "elements": ["N", "N", "N", "N", "N", "N", "N", "N", "N", "Mo", "Mo", "Mo", "Mo", "Mo", "Mo", "Mo", "Mo", "Mo", "Mo", "Mo", "Mo", "N", "N", "N", "N", "N", "N", "N", "N", "N", "N", "N", "N", "Mo", "Mo", "Mo", "Mo", "Mo", "Mo", "Mo", "Mo", "Mo", "Mo", "Mo", "Mo", "N", "N", "N", "N", "N", "N", "N", "N", "N", "N", "N", "N", "Mo", "Mo", "Mo", "Mo", "Mo", "Mo", "Mo", "Mo", "Mo", "Mo", "Mo", "Mo", "N", "N", "N", "N", "N", "N", "N", "N", "N", "N", "N", "N", "Mo", "Mo", "Mo", "Mo", "Mo", "Mo", "Mo", "Mo", "Mo", "Mo", "Mo", "Mo", "N", "N", "N", "Ir", "Ir", "Ir", "Ir", "Ir", "Ir", "Ir", "Ir", "Ir", "Ir", "Ir", "Ir", "Ir", "Ir", "Ir", "Ir", "Ir", "Ir", "Ir", "Ir", "Ir", "Ir", "Ir", "Ir", "Ir", "Ir", "Ir", "Ir", "Ir", "Ir", "Ir", "Ir", "Ir", "Ir", "Ir", "Ir", "Ir", "Ir", "Ir", "Ir", "Ir", "Ir", "Ir", "Ir", "Ir", "Ir", "Ir", "Ir", "Ir", "Ir", "Ir", "Ir"], "positions_angstrom": [[-5.732, -1.66, 5.509], [-0.009, -1.66, 5.509], [-2.871, -6.616, 5.509], [-1.429, -4.122, 5.507], [-4.291, 0.835, 5.507], [-7.153, -4.122, 5.507], [-1.439, -9.08, 5.5], [-4.301, -4.124, 5.5], [-7.163, 0.833, 5.5], [-2.863, -4.957, 6.669], [-5.725, -0.0, 6.669], [-0.001, -0.0, 6.669], [-7.198, 2.454, 6.607], [-1.475, -7.459, 6.607], [-4.337, -2.502, 6.607], [-1.388, -2.505, 6.612], [-4.25, 2.451, 6.612], [-7.111, -2.505, 6.612], [-0.003, -4.912, 6.61], [-2.865, 0.045, 6.61], [-5.726, -4.912, 6.61], [-2.858, -1.658, 7.914], [-5.72, 3.298, 7.914], [-8.582, -1.658, 7.914], [-1.422, -4.136, 8.093], [-4.283, 0.82, 8.093], [-7.145, -4.136, 8.093], [-7.176, 0.84, 8.061], [-1.452, -9.073, 8.061], [-4.314, -4.116, 8.061], [-8.584, 3.303, 8.106], [-2.861, -6.61, 8.106], [-5.722, -1.653, 8.106], [-2.931, -4.899, 9.484], [-5.793, 0.058, 9.484], [-0.07, -9.855, 9.484], [-1.541, -2.44, 9.449], [-4.403, 2.517, 9.449], [-7.264, -2.44, 9.449], [-2.814, -0.127, 9.457], [-5.675, -5.083, 9.457], [-8.537, -0.127, 9.457], [-4.172, -2.451, 9.453], [-7.034, 2.506, 9.453], [-1.311, -7.408, 9.453], [0.0, -3.304, 10.747], [-2.862, 1.652, 10.747], [-5.723, -3.304, 10.747], [-4.293, -0.826, 10.925], [-7.155, 4.131, 10.925], [-1.432, -5.782, 10.925], [-2.862, -3.305, 10.925], [-5.723, 1.651, 10.925], [0.0, -8.262, 10.925], [-1.43, -0.826, 10.925], [-4.292, -5.782, 10.925], [-7.154, -0.826, 10.925], [-2.826, -4.974, 12.262], [-5.695, -0.012, 12.261], [-8.555, -4.971, 12.278], [-7.218, 2.384, 12.26], [-1.494, -7.502, 12.257], [-4.364, -2.556, 12.272], [-1.383, -2.535, 12.274], [-4.258, 2.43, 12.281], [-7.12, -2.53, 12.275], [-0.03, -4.837, 12.309], [-2.894, 0.127, 12.267], [-5.762, -4.831, 12.288], [-2.854, -1.669, 13.686], [-5.763, -6.624, 13.708], [0.003, -6.59, 13.716], [-1.418, -4.129, 13.791], [-4.308, 0.856, 13.764], [-7.178, -4.092, 13.774], [-7.165, 0.803, 13.73], [-1.445, -9.064, 13.691], [-4.305, -4.148, 13.687], [-0.07, -1.58, 16.068], [-2.879, -6.626, 16.19], [-5.682, -1.657, 16.078], [-2.876, -5.002, 15.008], [-5.711, 0.035, 15.058], [-0.042, -9.831, 15.052], [-1.489, -2.491, 15.108], [-4.386, -7.442, 15.115], [-7.178, -2.445, 15.109], [-2.89, -0.02, 15.049], [-5.797, -4.993, 15.098], [-8.563, -0.03, 15.179], [-4.242, -2.522, 15.057], [-7.213, 2.48, 15.038], [-1.461, -7.414, 15.041], [-7.108, 0.882, 16.294], [-1.525, -9.059, 16.183], [-4.324, -4.237, 16.126], [-5.759, -9.305, 17.834], [-8.464, -8.703, 17.826], [-7.82, -11.364, 17.83], [-7.076, -13.956, 17.449], [-6.188, -6.577, 17.51], [-11.007, -7.786, 17.745], [-10.391, -10.527, 17.652], [-9.68, -13.265, 17.915], [-8.924, -6.007, 17.924], [-5.142, -11.973, 17.901], [-13.026, -9.623, 17.982], [-12.358, -2.528, 17.876], [-11.758, -5.169, 17.808], [-5.327, -7.84, 20.024], [-7.954, -7.096, 20.058], [-7.317, -9.772, 20.036], [-6.652, -12.434, 20.024], [-6.001, -15.108, 20.016], [-10.604, -6.32, 20.003], [-9.969, -9.002, 19.979], [-9.292, -11.668, 20.03], [-8.6, -4.43, 20.051], [-13.258, -5.539, 20.038], [-12.583, -8.203, 20.072], [-11.935, -10.882, 20.055], [-11.272, -3.651, 20.048], [-4.886, -6.324, 22.202], [-7.528, -5.561, 22.202], [-6.868, -8.23, 22.202], [-6.207, -10.899, 22.202], [-5.547, -13.568, 22.202], [-10.17, -4.798, 22.202], [-9.509, -7.467, 22.202], [-8.849, -10.136, 22.202], [-8.188, -12.805, 22.202], [-12.811, -4.036, 22.202], [-12.151, -6.705, 22.202], [-11.49, -9.374, 22.202], [-10.83, -12.043, 22.202], [-5.767, -9.374, 24.416], [-8.408, -8.611, 24.416], [-7.748, -11.28, 24.416], [-7.088, -13.949, 24.416], [-6.427, -6.705, 24.416], [-11.05, -7.849, 24.416], [-10.39, -10.518, 24.416], [-9.729, -13.187, 24.416], [-9.069, -5.942, 24.416], [-5.106, -12.043, 24.416], [-13.031, -9.755, 24.416], [-12.371, -2.511, 24.416], [-11.71, -5.18, 24.416]]}, "notes_on_the_results": {"warnings": ["By PET-MAD's energies of known phases, these two would react, by 0.09 eV an atom. This is their contact before any new phase has grown."]}, "run_times": ["search of a film's placings with PET-MAD (148 atoms): 158 s on 16 vCPUs (AMD EPYC).", "r²SCAN+rVV10 relaxation of a slab, 5 runs (52 to 148 atoms): 43 to 765 s each on 16 vCPUs (AMD EPYC, Intel Xeon)."]}